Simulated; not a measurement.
{"formula": "Zr2TiRh2In3", "space_group": "Amm2", "property": "orbital make-up of the electronic states", "method": {"name": "r²SCAN, with Löwdin's projections of the states", "program": "our DFT code", "known_error": "In our tests on 61 crystals, our DFT code and VASP agreed within 0.05 eV on a centre and 1 point on a share nine times in ten, but another choice of orbitals often changes a share by 10 to 60% of itself, and typically moves a centre by 0.1 eV, or by 0.3 for an early metal's d and 0.7 for a metal's p."}, "notes": ["Our DFT code projects the states on free atoms' orbitals, made orthogonal by Löwdin's method, and our own script averages over energy, so counts and shares are approximate.", "A shell's centre is the mean energy of the middle 80% of its filled states, over all its element's atoms, and its marks are the means around their 10% and 90% points. Its count includes its share of the bonds, so a formally empty shell has one too.", "Energies are from the Fermi level, and states are counted down to −12 eV, or −17 for Zr 4d, Ti 3d, In 5s and In 5p. A shell may have gaps between its marks, so its centre is a mean and needn't be a level. Weight in a distant band can pull a mark far out, and the centre too.", "Densities of states are of both spins, and are converged to about 5%, except beside narrow peaks and in dips. Those at the Fermi level are averaged over about 0.1 eV, so beside a steep edge they take in its tail.", "The rest of the states lies in shells that aren't named, such as most elements' outer s, or in no orbital, as between the atoms. Most metals' empty p shells aren't projected on, so their neighbours' counts and shares take in part of that weight.", "These states are calculated without spin–orbit coupling, which would split In 5p."], "values": {"filled_shells": {"Zr 4d": {"electrons_per_atom": 3.0, "centre_eV": -2.45, "lower_mark_eV": -5.0, "upper_mark_eV": -0.5}, "Ti 3d": {"electrons_per_atom": 2.8, "centre_eV": -1.93, "lower_mark_eV": -4.3, "upper_mark_eV": -0.3}, "Rh 4d": {"electrons_per_atom": 8.3, "centre_eV": -3.05, "lower_mark_eV": -4.2, "upper_mark_eV": -1.6}, "In 5s": {"electrons_per_atom": 1.1, "centre_eV": -6.14, "lower_mark_eV": -8.6, "upper_mark_eV": -2.2}, "In 5p": {"electrons_per_atom": 2.3, "centre_eV": -2.97, "lower_mark_eV": -6.6, "upper_mark_eV": -0.6}}, "states_at_the_fermi_level_per_eV_per_atom": 0.4, "mean_states_per_eV_per_atom_in_ranges_from_the_fermi_level": {"−1.5 to 0 eV": 0.63, "−0.3 to 0 eV": 0.46, "0 to 0.3 eV": 0.42, "0 to 1.5 eV": 0.82}, "shares_at_the_fermi_level_percent": {"Zr 4d": 29, "Ti 3d": 22, "Rh 4d": 21, "In 5p": 19, "In 5s": 2, "the rest": 8}, "states_at_the_fermi_level_per_eV_per_atom_of_its_element": {"Zr 4d": 0.46, "Ti 3d": 0.69, "Rh 4d": 0.33, "In 5s": 0.021, "In 5p": 0.2}}, "structure": {"cell": {"a": 3.256, "b": 12.837, "c": 7.376}, "sites": [["Zr", "4d", 0, 0.2116, 0], ["Ti", "2a", 0, 0, 0.3662], ["Rh", "4e", 0.5, 0.1615, 0.2928], ["In", "2b", 0.5, 0, 0.0281], ["In", "4e", 0.5, 0.1144, 0.6712]], "relaxed_in": "r²SCAN", "starting_structure": "a calculated one from the Open Quantum Materials Database"}, "ground_state": {"method": "r²SCAN", "program": "our DFT code", "energy_above_hull_meV_per_atom": 20, "magnetic_order": "none"}, "notes_on_the_results": {"notes": ["Within 1.5 eV of the Fermi level the density of states, per eV and atom and averaged over about 0.1 eV, is highest (1.50) at the upper end of that range. Within 1.5 eV of the Fermi level it is lowest (0.39) at +0.10 eV."]}, "run_times": {"this_property": ["Our DFT code, r²SCAN single point with density of states (8 atoms, 396 k-points, 2,420-point k-mesh for the density of states): 41 s on 16 vCPUs (AMD EPYC)."]}}